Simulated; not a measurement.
{"formula": "Gd2TiO5", "space_group": "Pnma", "property": "thermal expansion", "method": {"name": "the quasi-harmonic approximation to first order (Grüneisen's relation), by finite displacements in r²SCAN", "program": "The DFT code for the forces and stresses, with our own scripts for the phonons and their sums", "known_error": "In our test of r²SCAN on 31 insulators without moments, mostly simple and all bonded in three dimensions, the mean coefficient near 300 K was typically 9% from the measured one, and nine in ten were within 20%, while the seven whose axes were compared, all uniaxial, were typically 1 × 10⁻⁶/K off along an axis and 4 at worst, which a crystal that expands more may exceed."}, "notes": ["The phonons are frozen waves at 2 special wavevectors, in supercells of up to 64 atoms, with the crystal pulled and pushed by up to 0.8%.", "The modes and the stiffness are kept as at 0 K, so above 300 K a real crystal's coefficient usually rises further than these do.", "The full quasi-harmonic approximation, which lets the crystal soften as it swells and here, as a simplification, takes each frequency as a straight line in the strain, tends to overshoot in insulators.", "The listed modes are at the volume of 0 K, and their Grüneisen parameters are for pressure from all sides. A single mode's is less sure than a group's, above all at a low frequency.", "Left out are defects, melting and other changes of phase, and any anharmonicity beyond the modes' shift with strain.", "The spins are held in their order of 0 K at every temperature, so the change of volume as that order is lost, as in Invar, is left out too, as is their heat capacity.", "Heat's excitation of an ion's low-lying d or f levels isn't calculated, so where such levels are unequally filled the axes can be far off.", "A mean coefficient is over the directions, and at one temperature unless a range is named. The bulk moduli are Reuss's bound. Those at 0 and 300 K are the static lattice's at those temperatures' volumes, so they have only the softening that comes from swelling. The modes are grouped by frequency, and their Grüneisen parameters are weighted by heat capacity. Those, the thermal pressures and any compliances are at the volume of 0 K with zero-point motion, and the mean coefficient is the thermal pressure over three times the modulus there.", "Wavevectors q are in the reciprocal axes of the conventional cell.", "The remaining notes are on the crystal's structure and ground state.", "In a wide-gap oxide of Ti, V, Nb, Ta, Mo or W, the gap in r²SCAN is typically 0 to 15% below the measured edge of absorption, by our tests.", "r²SCAN can choose the wrong magnetic order, or give one to a crystal that really has none."], "caution": "The crystal's structure or ground state is in some doubt; see the notes after the results.", "values": {"mean_linear_expansion_at_300_K_1e-6_per_K": 7.4, "expansion_by_axis_at_300_K_1e-6_per_K": {"a": 8.1, "b": 11.0, "c": 3.1}, "thermal_pressure_by_axis_at_300_K_MPa_per_K": {"a": 2.9, "b": 3.7, "c": 2.7}, "compliances_at_0_K_per_TPa": {"S11": 7.0, "S22": 5.81, "S33": 6.86, "S12": -1.42, "S13": -2.4, "S23": -2.38}, "mean_linear_expansion_by_temperature_1e-6_per_K": {"100 K": 3.2, "200 K": 6.1, "300 K": 7.4, "400 K": 8.0, "500 K": 8.4, "700 K": 8.7, "1000 K": 8.9, "1300 K": 9.0}, "mean_linear_expansion_from_300_to_1000_K_1e-6_per_K": 8.5, "fully_quasi_harmonic_expansion_at_300_K_1e-6_per_K": 7.6, "mean_gruneisen_parameter_at_300_K": 1.31, "mean_frequency_by_third_of_the_modes_cm-1": {"lowest": 133, "middle": 308, "highest": 566}, "gruneisen_parameter_by_third_of_the_modes": {"lowest": 1.2, "middle": 1.6, "highest": 1.0}, "part_of_mean_expansion_by_third_of_the_modes_1e-6_per_K": {"lowest": 2.9, "middle": 3.1, "highest": 1.4}, "thermal_pressure_at_300_K_MPa_per_K": 3.1, "zero_point_swelling_percent_of_volume": 0.62, "volume_at_300_K_Å3_per_atom": 14.05, "density_at_300_K_g_per_cm3": 6.54, "static_bulk_modulus_GPa": 141, "bulk_modulus_at_0_K_GPa": 138, "bulk_modulus_at_300_K_GPa": 136, "heat_capacity_at_constant_pressure_at_300_K_J_per_K_mol_atoms": 19.8, "specific_heat_at_300_K_J_per_g_K": 0.358, "calculated_wavevectors": [{"at": "q = (0, 0, 1/2)", "percent_of_zone": 50.0, "modes_as_cm-1_and_gruneisen_parameter": [[42, 0.8], [42, 0.8], [51, 0.3], [51, 0.3], [72, 0.8], [72, 0.8], [84, 0.7], [84, 0.7], [91, 1.3], [91, 1.3], [97, 0.6], [97, 0.6], [102, 0.9], [102, 0.9], [108, 1.2], [108, 1.2], [114, 1.6], [114, 1.6], [130, 0.8], [130, 0.8], [148, 1.8], [148, 1.8], [156, 1.9], [156, 1.9], [160, 1.7], [160, 1.7], [166, 2.0], [166, 2.0], [182, 1.44], [182, 1.44], [209, 0.48], [209, 0.48], [219, 1.59], [219, 1.59], [227, 1.53], [227, 1.53], [237, 2.15], [237, 2.15], [255, 2.39], [255, 2.39], [259, 1.25], [259, 1.25], [266, 1.31], [266, 1.31], [287, 2.07], [287, 2.07], [301, 1.66], [301, 1.66], [305, 1.99], [305, 1.99], [319, 1.78], [319, 1.78], [324, 2.09], [324, 2.09], [333, 1.25], [333, 1.25], [345, 1.72], [345, 1.72], [360, 1.09], [360, 1.09], [371, 0.97], [371, 0.97], [384, 1.31], [384, 1.31], [408, 0.93], [408, 0.93], [436, 0.99], [436, 0.99], [438, 0.99], [438, 0.99], [440, 0.97], [440, 0.97], [459, 0.87], [459, 0.87], [487, 0.74], [487, 0.74], [499, 0.99], [499, 0.99], [518, 1.03], [518, 1.03], [578, 1.37], [578, 1.37], [578, 1.37], [578, 1.37], [586, 1.1], [586, 1.1], [651, 1.01], [651, 1.01], [683, 0.98], [683, 0.98], [708, 1.03], [708, 1.03], [796, 0.72], [796, 0.72], [845, 0.68], [845, 0.68]]}, {"at": "q = (0, 1/2, 1/2)", "percent_of_zone": 50.0, "modes_as_cm-1_and_gruneisen_parameter": [[92, 0.2], [92, 0.2], [102, 0.9], [102, 0.9], [104, 1.6], [104, 1.6], [106, 1.5], [106, 1.5], [114, 1.3], [114, 1.3], [114, 2.4], [114, 2.4], [118, 1.6], [118, 1.6], [128, 1.9], [128, 1.9], [148, 1.6], [148, 1.6], [156, 0.8], [156, 0.8], [165, 1.6], [165, 1.6], [170, 1.97], [170, 1.97], [194, 0.45], [194, 0.45], [196, 0.97], [196, 0.97], [227, 1.96], [227, 1.96], [234, 1.65], [234, 1.65], [237, 1.61], [237, 1.61], [255, 1.88], [255, 1.88], [258, 1.48], [258, 1.48], [269, 1.37], [269, 1.37], [291, 1.71], [291, 1.71], [294, 1.51], [294, 1.51], [301, 1.72], [301, 1.72], [309, 1.91], [309, 1.91], [316, 1.93], [316, 1.93], [319, 1.24], [319, 1.24], [351, 0.71], [351, 0.71], [353, 1.4], [353, 1.4], [355, 1.16], [355, 1.16], [371, 1.21], [371, 1.21], [373, 0.98], [373, 0.98], [394, 1.36], [394, 1.36], [412, 0.85], [412, 0.85], [415, 0.98], [415, 0.98], [431, 1.21], [431, 1.21], [434, 1.3], [434, 1.3], [478, 1.35], [478, 1.35], [488, 1.17], [488, 1.17], [491, 0.98], [491, 0.98], [499, 0.96], [499, 0.96], [567, 0.85], [567, 0.85], [570, 0.81], [570, 0.81], [605, 1.15], [605, 1.15], [613, 1.08], [613, 1.08], [703, 1.1], [703, 1.1], [716, 1.1], [716, 1.1], [786, 0.78], [786, 0.78], [790, 0.82], [790, 0.82]]}]}, "structure": {"cell": {"a": 10.486, "b": 3.744, "c": 11.336}, "sites": [["Gd", "4c", 0.1117, 0.25, 0.2222], ["Gd", "4c", 0.1368, 0.25, 0.5562], ["Ti", "4c", 0.177, 0.25, 0.8792], ["O", "4c", 0.0122, 0.25, 0.8447], ["O", "4c", 0.224, 0.25, 0.0405], ["O", "4c", 0.2601, 0.25, 0.73], ["O", "4c", 0.2651, 0.25, 0.3819], ["O", "4c", 0.4932, 0.25, 0.1046]], "relaxed_in": "r²SCAN", "starting_structure": "a calculated one from the Materials Project"}, "ground_state": {"method": "r²SCAN", "program": "dft", "energy_above_hull_meV_per_atom": 0, "magnetic_order": "antiferromagnetic", "kind_of_order_is_decided_in_this_method": false}, "notes_on_the_results": {"notes": ["As a check, a set that samples the zone more coarsely (one special wavevector, in a supercell of 64 atoms) gives a mean coefficient of 7.4 × 10⁻⁶/K and a mean Grüneisen parameter of 1.33, both at 300 K. Along an axis the two sets' coefficients differ by up to 0.4 × 10⁻⁶/K. Both sets were chosen by the learned potential PET-OMat, which gives 9.9 × 10⁻⁶/K for the mean coefficient at 300 K, on a structure that the potential relaxed and DFT didn't.", "In the coarser set of wavevectors, the Grüneisen parameters of the groups of modes differ by up to 0.14, and their mean frequencies by up to 11%.", "No mode at these wavevectors has a negative Grüneisen parameter.", "In DFT the crystal has no imaginary mode at the wavevectors that were calculated for these numbers, near the volume that zero-point motion gives it. It is stable throughout the zone in the learned potential PET-OMat, on a structure that the potential relaxed and DFT didn't.", "A separate calculation of its harmonic spectrum, by frozen waves, found no imaginary mode at its own wavevectors.", "The remaining notes are on the crystal's structure and ground state.", "Learned potentials relaxed some other structures of this formula and put them higher, and DFT didn't calculate them, so one may still be lower.", "The magnetic order is undecided, since the lowest states are too close to rank with confidence.", "The gap depends on the order: in r²SCAN and on the same k-points, another state, with a net moment of 3.5 μB per formula unit, has a gap that is 0.05 eV narrower."]}, "run_times": {"this_property": ["The learned potential PET-OMat, relaxation, and quasi-harmonic phonons in supercells (32-atom unit cell): 4.5 min on 16 vCPUs (AMD EPYC).", "r²SCAN single point, 288 runs (spin-polarised): from 33 s (32 atoms, 48 k-points) to 98 s (64 atoms, 12 k-points) on 16 vCPUs, summing to 5.4 h.", "Together these used 87 vCPU-hours."]}}